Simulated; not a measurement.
{"formula": "Ga3AlN4", "space_group": "P-43m", "property": "point defect", "of": {"defect": "N vacancy"}, "method": {"name": "DD-RSH-CAM supercell at one k-point, with the atoms held where r²SCAN left them after a search in PBEsol, and corrected for its size", "program": "VASP 6.6.1, with our DFT code for the band gap and the permittivities, and pydefect 0.10.1 for the correction", "known_error": "Seven anion vacancies' levels were 0.2 eV from measured ones on average."}, "notes": ["The remaining notes are on the crystal's structure and ground state.", "The gap in r²SCAN is typically 20 to 30% too narrow, by our tests."], "caution": "Some of these results are doubtful; see the notes after them.", "values": {"host_band_gap_eV": 4.14, "stable_charges": [3, 2, 1, 0, -1], "transition_levels": [{"charges": "+3/+2", "above_valence_band_eV": 0.87, "below_conduction_band_eV": 3.27}, {"charges": "+2/+1", "above_valence_band_eV": 0.98, "below_conduction_band_eV": 3.16}, {"charges": "+1/0", "above_valence_band_eV": 3.8, "below_conduction_band_eV": 0.34}, {"charges": "0/-1", "above_valence_band_eV": 4.09, "below_conduction_band_eV": 0.05}]}, "structure": {"cell": {"a": 4.466}, "sites": [["Ga", "3c", 0, 0.5, 0.5], ["Al", "1a", 0, 0, 0], ["N", "4e", 0.2447, 0.2447, 0.2447]], "relaxed_in": "r²SCAN", "starting_structure": "a calculated one from the Open Quantum Materials Database"}, "ground_state": {"method": "r²SCAN", "program": "our DFT code", "energy_above_hull_meV_per_atom": 12, "magnetic_order": "none"}, "notes_on_the_results": {"notes": ["Charges from +3 to −3 were calculated, in a supercell of 72 atoms whose images lie 10.0 Å apart. There, at one mean-value k-point, away from Γ, VASP relaxed 19 defect structures with PBEsol, and then, with r²SCAN, the best at each charge that the defect held. A relaxation stops, often at its first step in the second functional, once it is predicted to gain under 4 meV more in the first or 8 meV in the second, and that gain is counted. One that runs out of steps may have up to 50 meV left. The size correction (after Kumagai and Oba) uses a static permittivity of 9.4.", "VASP then ran DD-RSH-CAM on six of the defect's structures and on the perfect cell, with the atoms held. Those are the states that were stable in r²SCAN or might become so, and the hybrid hasn't tested any other charge. The valence-band top is the perfect cell's highest level, moved by r²SCAN's step from its k-point to the true top, and the gap of 4.1 eV is DD-RSH-CAM's by our DFT code. DD-RSH-CAM's share of exact exchange falls from 100% at short range to 20% at long range, which is the inverse of the crystal's electronic permittivity, and is half way between at 0.3 Å.", "As the Fermi level rises through the gap, the defect's charge goes from +3 to +2, then +1, then 0, then −1. (+3/+2) lies 0.87 eV above the valence-band top and 3.27 eV below the conduction-band bottom. (+2/+1) lies 0.98 eV above the valence-band top and 3.16 eV below the conduction-band bottom. (+1/0) lies 3.80 eV above the valence-band top and 0.34 eV below the conduction-band bottom. (0/−1) lies 4.09 eV above the valence-band top and 0.05 eV below the conduction-band bottom.", "Counting from the valence-band top, the study from r²SCAN's energies, in HSE06's gap of 3.6 eV, has (+3/+2) at 0.42 eV; (+2/+1) at 0.54 eV; (+1/0) at 3.20 eV; (0/−1) at 3.56 eV. That puts (+3/+2) 3.21 eV, (+2/+1) 3.09 eV, (+1/0) 0.43 eV and (0/−1) 0.07 eV below HSE06's conduction-band bottom.", "At a charge of +3, its nearest Al (at first 1.89 Å away) moves about 0.45 Å outwards, and its 3 nearest Ga (at first 1.95 Å away) move about 0.4 Å outwards. At a charge of +2, with one unpaired electron, its nearest Al (at first 1.89 Å away) moves about 0.25 Å outwards, and its 3 nearest Ga (at first 1.95 Å away) move about 0.2 Å outwards. At a charge of +1, its nearest Al (at first 1.89 Å away) moves about 0.15 Å outwards, and its 3 nearest Ga (at first 1.95 Å away) move by under 0.05 Å on average. At a charge of 0, with one unpaired electron and 46% of the atoms' spin on three Ga, its nearest Al (at first 1.89 Å away) moves about 0.05 Å outwards, and its 3 nearest Ga (at first 1.95 Å away) move about 0.05 Å inwards. At a charge of −1, its nearest Al (at first 1.89 Å away) moves about 0.05 Å inwards, and its 3 nearest Ga (at first 1.95 Å away) move about 0.15 Å inwards.", "The charge +2 is stable by only 0.05 eV, which is within this method's error, so it may not be stable at all. The level (0/−1) lies so near the conduction-band bottom that the charge −1 may not be stable.", "The remaining notes are on the crystal's structure and ground state.", "Another structure of this formula, one from the Materials Project in space group Pm, lies 8 meV per atom below the crystal."]}, "run_times": {"this_property": ["Our DFT code, r²SCAN DFPT permittivity and Born charges with their ground state (8 atoms, 256 k-points, further k-points of its own for the field's response): 15 s on 4 vCPUs (AMD EPYC).", "Our DFT code, RPA@r²SCAN dielectric matrix at one q-point with its ground state (8 atoms, 4 k-points, 799 empty bands, 150 eV screening cutoff): 7 s on 4 vCPUs (AMD EPYC).", "Our DFT code, DD-RSH-CAM single point (8 atoms, 5×5×5 k-mesh): 12 s on 16 vCPUs (AMD EPYC).", "Our DFT code, r²SCAN single point (8 atoms, 5×5×5 k-mesh): 5 s on 4 vCPUs (AMD EPYC).", "Our DFT code, HSE06 single point (8 atoms, 5×5×5 k-mesh): 6 s on 16 vCPUs (AMD EPYC).", "Our DFT code, r²SCAN single point with band energies (8 atoms, 256 k-points, bands at 4 k-points): 6 s on 4 vCPUs (AMD EPYC).", "Our DFT code, r²SCAN DFPT Γ-point phonons, permittivity and Born charges with their ground state (8 atoms, 256 k-points, further k-points of its own for the field's response): 11 s on 16 vCPUs (AMD EPYC).", "pydefect, finite-size charge corrections, 27 runs: 2 to 3 s each on 4 vCPUs, summing to 64 s.", "Its runs, timed or not, include those on the perfect crystal, and the semilocal search for the defect's structures."]}}